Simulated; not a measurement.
{"property": "core-level binding energies and their shifts (XPS)", "surface": "amorphous SiO₂ with 4.1 Si–CH₃ per nm²", "species": "ClF3 (chlorine trifluoride), after a reaction on the surface. It is split into ClF (with no bond to the surface), CH3F (with CH3 from the slab, with no bond to the surface) and F (bonded to the surface's Si). Within the adsorbate 2 Cl–F bonds opened. Within the slab 1 Si–O and 1 Si–C bonds opened and 1 Si–O bond formed.", "structure_from": "r²SCAN+rVV10 in our DFT code relaxed it, after a search with a learned potential. That search was for the whole adsorbate and met this product on the way, so other products may lie lower, and the barrier to it wasn't calculated. In that functional it lies at -5.96 eV from the clean slab and the free adsorbate.", "series": ["Core levels of the products of the adsorption of fluorinating gases on amorphous SiO₂ with 4.1 Si–CH₃ per nm², changing the gas", "Core levels of the products of the adsorption of the compounds MF3 on amorphous SiO₂ with 4.1 Si–CH₃ per nm², changing the central atom M", "Core levels of the products of the adsorption of ClF3 on the metals, nitrides and oxides that meet in selective deposition, changing the surface", "Core levels of the products of the adsorption of ClF3 on amorphous SiO₂, changing how the surface is ended"], "slab": "The slab was cut from a glass that the learned potential PET-MAD-S 1.6 quenched from the melt, and that r²SCAN+rVV10 relaxed to zero stress. Its lower part is held, and the cut bonds there are capped with H or OH. That potential chose which silanols to condense, and annealed the top, and r²SCAN+rVV10 then chose among several forms. CH₃ took the place of every silanol's OH, and one Si bears two. Here its cell has 54 O, 29 Si, 24 H, 6 C, Cl and 3 F in all, on 1.45 nm², which makes 0.69 of the added species per nm². This is one patch of 1.5 nm² of one glass, whose sites differ from each other and from other patches'. It has strained small rings, and hollows about 5 Å deep. Its CH₃ are crowded, so taking one off can also release strain.", "definition": "A binding energy is the energy that takes one electron out of that atom's core shell, with the other electrons relaxed and the nuclei held, as in the main line of an X-ray photoelectron spectrum (XPS). It counts from the clean face's vacuum level, with the substrate's own lines held where they are on the clean face, as spectra are aligned in practice. A measured spectrum counts from the sample's Fermi level, and so lies several eV lower, so it's the distances between the lines here, the substrate's included, that compare with one. A shift is this line less the other, so that a positive one is a higher binding energy. Its initial-state part is the change in the depth of the shell's Kohn–Sham level without a hole, and its final-state part is the rest, which is negative where the hole is better screened. Satellites, multiplets and vibrations are left out.", "method": "Plane-wave PAW DFT in VASP 6.6.1, in r²SCAN, HSE06 and PBEsol, all on that one structure, with a cutoff of 450 eV, real-space projectors, Gaussian smearing of 0.05 eV, the Γ point, and the Coulomb kernel cut off across the vacuum. The PAW files are O, Si_GW, H, C, Cl_GW and F. Each energy is the difference of two self-consistent total energies, with and without the hole (ΔSCF). The hole is spherical and has no spin, and the rest of the core is frozen. The runs have no spin. The electron leaves the slab. Our own classical correction turns the thin slab, with a hole in every cell, into a thick solid with one hole. It treats the hole as a charge in a layered dielectric (after Komsa and Pasquarello, Phys. Rev. Lett. 110, 095505, 2013), whose permittivity is the slab's own answer to a field in r²SCAN. With a hole the bands' fillings are held, with few or no empty bands, so VASP's warnings of too few bands and of their order are expected. The energy is minimised until a step gains under 3 meV, or for at most 16 steps (twice, if those still gain over 30), in PBEsol from the ground state's orbitals, and then in each other functional from the last one's. That aims at the state which grows out of the ground state, though where the hole pulls an empty level down, electrons can drift into it. Charges are Bader's, from critic2, and count the hole's own. They're only a rough guide to a shift, since a hole makes its atom's basin swell, and the border between two atoms of one element moves easily. So a species' gain of Bader electrons overstates what the hole draws from the slab, most of all where its atom is bonded to the surface. A bond here is a distance within about 0.4 Å of the sum of two covalent radii.", "scale": "The calculation gives only differences, so each functional is made to match one measured line of each element, which no shift depends on: F 1s at 694.31 eV in HF gas (as given by Beach, 1985); Cl 2p3/2 at 207.39 eV in HCl gas (as given by Beach, 1985); Si 2p3/2 at 107.1 eV in SiH4 gas (our estimate from the 107.3 eV that Ozaki et al., 2016 give for Si 2p, which we take for the doublet's centre); C 1s at 290.84 eV in CH4 gas (as given by Wang and Chong, 2025); O 1s at 539.9 eV in H2O gas (as given by Ozaki et al., 2016).", "known_errors": "Our lab check was on OH, water and small molecules on oxides, half of them on TiO₂. r²SCAN missed 14 measured shifts between two lines of one element in one sample by 0.30 eV on average, or 11% of their mean size (HSE06 by 0.31 eV and PBEsol by 0.29 eV), and by 1.1 at most, and had the right sign in 14 of the 14 of 0.2 eV or more. It missed 4 distances between lines of unlike elements by 0.34 eV on average, or 0.16% (HSE06 by 0.26 eV and PBEsol by 0.53 eV), and by 0.5 at most. That met our own marks. It had no case like this one, with such a species on this sort of substrate, so these values' errors may be larger. On the molecules by which we chose the PAW files, r²SCAN's shifts differed on average from those of all-electron PySCF, whose whole core relaxes, by 0.03 eV for F (3%; 8 molecules; 0.01 eV in the final-state part alone), 0.09 eV for Cl (3%; 7 molecules; 0.03 eV in the final-state part alone), 0.18 eV for Si (7%; 6 molecules; 0.11 eV in the final-state part alone), 0.05 eV for C (1%; 10 molecules; 0.03 eV in the final-state part alone) and 0.03 eV for O (2%; 8 molecules; 0.05 eV in the final-state part alone). In tests on a few insulators and semiconductors, a line moved by 0.03 eV on average and 0.16 at most with the holes twice as far apart, at the same coverage (21 holes, in PBEsol); by 0.03 eV on average and 0.10 at most with a thicker slab (9 holes, in PBEsol); by 0.01 eV on average and 0.08 at most with a finer k-mesh (15 holes, in PBEsol); by 0.03 eV on average and 0.13 at most with a cutoff of 600 eV and exact projectors (9 holes, in r²SCAN). Between our thin slabs of one compound, the distance of the substrate's own lines from each other varies by up to about 0.4 eV (0.7 in SrTiO₃). No shift of a surface species from a free molecule was checked against measurements, and such a one also has the error of the face's vacuum level. The lines are for this coverage, and include the field of the species in the other cells. In three PBEsol tests outside metals, a quarter of the coverage moved a line by 0.14 to 0.37 eV, or 14 to 27% of the species' change to the vacuum level. A line also depends on its structure: bonds 0.02 Å shorter moved one molecule's Hf 4f by 0.22 eV.", "substrate": {"about": "Its own lines are of a hole on one atom near the clean slab's middle, which is only 5 Å under its outermost atoms, moved by their initial-state shifts to the mean of that element's atoms there.", "binding_energy_eV": {"Si 2p3/2": {"r²SCAN": 108.09, "HSE06": 108.1, "PBEsol": 107.83}, "O 1s": {"r²SCAN": 537.34, "HSE06": 537.28, "PBEsol": 537.31}}, "standard_deviation_of_those_atoms'_levels_in_r²SCAN_eV": {"Si": 0.22, "O": 0.18}, "electronic_permittivity_in_the_slab's_middle_in_r²SCAN": 2.3, "change_of_the_vacuum_level_from_the_clean_face's_in_r²SCAN_eV": 0.4}, "lines": [{"line": "F 1s", "atom": "F1", "which_is": "F, bonded to Si of the surface", "atoms_like_it_with_itself": 1, "bond_lengths_ang": {"surface Si": [1.58]}, "height_over_the_clean_face's_outermost_heavy_atom_ang": 0.1, "binding_energy_eV": {"r²SCAN": 692.27, "HSE06": 692.23, "PBEsol": 692.21}, "shifts": [{"from": "free ClF3's F bonded to Cl (the mean of 3 such atoms, at 693.16 eV in r²SCAN, which lie from 692.35 to 694.77)", "eV": {"r²SCAN": -0.89, "HSE06": -0.89, "PBEsol": -0.96}, "initial-state_part_in_r²SCAN_eV": -1.13, "final-state_part_in_r²SCAN_eV": 0.24}], "in_r²SCAN": {"bader_charge_without_and_with_the_hole_e": [-0.82, 0.0], "species'_gain_of_bader_electrons_with_the_hole": 0.16, "correction_for_the_hole's_images_already_included_eV": 2.32}}, {"line": "Cl 2p3/2", "atom": "Cl2", "which_is": "Cl in ClF (which has no bond to the surface), bonded to F", "atoms_like_it_with_itself": 1, "bond_lengths_ang": {"F": [1.64]}, "height_over_the_clean_face's_outermost_heavy_atom_ang": 0.6, "rerun": "So r²SCAN and HSE06 were run again from r²SCAN's own ground state, which stops sooner, with less of that transfer, and those are the values here. Where a transfer is real, the first value may be the better one. PBEsol's correction for the images takes the new dipole too. At first r²SCAN gave 206.43 eV.", "doubt": "Its energy was slow to settle, probably as electrons drifted into a level that the hole pulls down. So every functional's value may include some or all of that transfer, and a measured line may be split, or lie higher. The hole draws much of an electron from the slab, although its species has no bond to the surface. That state may be weak in a spectrum, whose main line would then lie higher.", "binding_energy_eV": {"r²SCAN": 206.63, "HSE06": 207.14, "PBEsol": 206.35}, "shifts": [{"from": "free ClF3's Cl bonded to 3 F", "eV": {"r²SCAN": -6.16, "HSE06": -5.98, "PBEsol": -6.22}, "initial-state_part_in_r²SCAN_eV": -4.5, "final-state_part_in_r²SCAN_eV": -1.66}], "in_r²SCAN": {"bader_charge_without_and_with_the_hole_e": [0.4, 0.63], "species'_gain_of_bader_electrons_with_the_hole": 0.57, "correction_for_the_hole's_images_already_included_eV": 2.24}}, {"line": "F 1s", "atom": "F3", "which_is": "F, bonded to C of the surface", "atoms_like_it_with_itself": 1, "bond_lengths_ang": {"surface C": [1.39]}, "height_over_the_clean_face's_outermost_heavy_atom_ang": -1.5, "binding_energy_eV": {"r²SCAN": 691.19, "HSE06": 691.14, "PBEsol": 691.22}, "shifts": [{"from": "free ClF3's F bonded to Cl (the mean of 3 such atoms, at 693.16 eV in r²SCAN, which lie from 692.35 to 694.77)", "eV": {"r²SCAN": -1.97, "HSE06": -1.97, "PBEsol": -1.96}, "initial-state_part_in_r²SCAN_eV": -2.1, "final-state_part_in_r²SCAN_eV": 0.13}], "in_r²SCAN": {"bader_charge_without_and_with_the_hole_e": [-0.68, 0.06], "species'_gain_of_bader_electrons_with_the_hole": 0.25, "correction_for_the_hole's_images_already_included_eV": 2.21}}, {"line": "F 1s", "atom": "F4", "which_is": "F in ClF (which has no bond to the surface), bonded to Cl", "atoms_like_it_with_itself": 1, "bond_lengths_ang": {"Cl": [1.64]}, "height_over_the_clean_face's_outermost_heavy_atom_ang": 0.8, "binding_energy_eV": {"r²SCAN": null, "HSE06": null, "PBEsol": null}}, {"line": "Si 2p3/2", "atom": "Si5", "which_is": "surface Si bonded to 3 O, and to F of the species", "atoms_like_it_with_itself": 1, "bond_lengths_ang": {"O": [1.62, 1.62, 1.63], "species F": [1.58]}, "height_over_the_clean_face's_outermost_heavy_atom_ang": -1.3, "binding_energy_eV": {"r²SCAN": 108.63, "HSE06": 108.68, "PBEsol": 108.37}, "shifts": [{"from": "the substrate's own line", "eV": {"r²SCAN": 0.54, "HSE06": 0.57, "PBEsol": 0.54}, "initial-state_part_in_r²SCAN_eV": 0.21, "final-state_part_in_r²SCAN_eV": 0.33}], "in_r²SCAN": {"bader_charge_without_and_with_the_hole_e": [3.23, 3.51], "correction_for_the_hole's_images_already_included_eV": 2.21}}, {"line": "C 1s", "atom": "C6", "which_is": "surface C bonded to 3 H, and to F of the species", "atoms_like_it_with_itself": 1, "bond_lengths_ang": {"H": [1.09, 1.09, 1.09], "species F": [1.39]}, "height_over_the_clean_face's_outermost_heavy_atom_ang": -2.0, "binding_energy_eV": {"r²SCAN": 291.75, "HSE06": 291.77, "PBEsol": 291.6}, "in_r²SCAN": {"bader_charge_without_and_with_the_hole_e": [0.53, -0.47], "correction_for_the_hole's_images_already_included_eV": 2.18}}, {"line": "O 1s", "atom": "O7", "which_is": "surface O bonded to 2 Si", "atoms_like_it_with_itself": 1, "bond_lengths_ang": {"Si": [1.61, 1.61]}, "height_over_the_clean_face's_outermost_heavy_atom_ang": -2.8, "binding_energy_eV": {"r²SCAN": 537.41, "HSE06": 537.35, "PBEsol": 537.38}, "shifts": [{"from": "the substrate's own line", "eV": {"r²SCAN": 0.07, "HSE06": 0.07, "PBEsol": 0.08}, "initial-state_part_in_r²SCAN_eV": -0.09, "final-state_part_in_r²SCAN_eV": 0.16}], "in_r²SCAN": {"bader_charge_without_and_with_the_hole_e": [-1.63, -0.9], "correction_for_the_hole's_images_already_included_eV": 2.13}}, {"line": "Si 2p3/2", "atom": "Si8", "which_is": "surface Si bonded to 4 O", "atoms_like_it_with_itself": 1, "bond_lengths_ang": {"O": [1.6, 1.61, 1.64, 1.64]}, "height_over_the_clean_face's_outermost_heavy_atom_ang": -2.2, "binding_energy_eV": {"r²SCAN": 108.09, "HSE06": 108.12, "PBEsol": 107.85}, "shifts": [{"from": "the substrate's own line", "eV": {"r²SCAN": 0.01, "HSE06": 0.02, "PBEsol": 0.02}, "initial-state_part_in_r²SCAN_eV": -0.12, "final-state_part_in_r²SCAN_eV": 0.13}], "in_r²SCAN": {"bader_charge_without_and_with_the_hole_e": [3.23, 3.49], "correction_for_the_hole's_images_already_included_eV": 2.16}}], "agreement_of_the_functionals": {"shifts_whose_sign_they_agree_on": 4, "shifts_whose_sign_they_disagree_on": 0, "other_shifts_within_0.1_eV_of_zero_in_one_or_more": 2, "their_mean_span": "0.07 eV, or 4% of the shifts' mean size"}, "clean_face's_top_atoms'_binding_energies_in_r²SCAN_eV": ["C bonded to 3 H and Si, 0.7 Å deep: 289.31", "Si bonded to 3 O and C, 1.6 Å deep: 107.43", "O bonded to 2 Si, 1.6 Å deep: 537.11", "Si bonded to 2 O and 2 C, 1.8 Å deep: 106.66", "Si bonded to 4 O, 2.1 Å deep: 108.08"], "structure": {"about": "In Å, with z along the outward normal. The atoms with lines are numbered, and the rest of the species and the slab's nearest atoms follow.", "cell_ang": [[12.048, 0.0, 0.0], [-0.184, 12.041, 0.0], [0.0, 0.0, 22.0]], "atoms": ["F1 0.00 0.00 0.00", "Cl2 -0.80 -2.50 0.57", "F3 1.88 -2.89 -1.56", "F4 -1.43 -4.01 0.72", "Si5 -0.80 0.34 -1.32", "C6 1.21 -3.99 -2.09", "O7 -3.21 1.77 -2.88", "Si8 -3.44 0.30 -2.25", "H 1.57 -4.90 -1.61", "H 1.41 -4.02 -3.16", "H 0.14 -3.85 -1.91", "O -4.95 0.02 -1.83", "Si -3.56 3.16 -3.62", "O -0.43 1.84 -1.81", "O -2.39 0.27 -0.99", "O -0.47 -0.81 -2.41", "O -2.94 -0.90 -3.25", "H 3.33 -3.98 -0.10", "H -8.13 -1.78 -0.87", "O -4.14 2.71 -5.06", "O -4.59 3.98 -2.67", "H -3.49 -5.47 -0.07", "O -2.34 4.13 -3.97", "Si -1.42 -1.34 -3.62", "Si -5.95 -1.31 -1.89", "Si 0.68 2.70 -2.62", "O -1.20 -2.94 -3.88", "H -2.39 -6.64 -0.79", "H -4.06 -2.84 -2.19", "C 4.29 -4.51 -0.08", "O 4.32 -4.61 -2.99", "O -5.65 0.53 -4.82"]}, "run_times": ["the ground state of a slab in VASP, in PBEsol and then r²SCAN and then HSE06, with its answer to a field (117 atoms): 1,063 s on 16 vCPUs (AMD EPYC).", "a core hole of a slab in VASP, in PBEsol and then r²SCAN and then HSE06, 8 runs (117 atoms): 494 to 865 s each on 16 vCPUs (AMD EPYC, Intel Xeon).", "a core hole of a slab in VASP, in r²SCAN and then HSE06, 2 runs (117 atoms): 1,122 to 1,362 s each on 16 vCPUs (AMD EPYC)."]}